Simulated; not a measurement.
{"material": "amorphous SiO₂/largely crystalline HfO₂ with an oxide layer of 75% Ba and 25% B", "family": "dipole layers between amorphous silica and largely crystalline hafnia", "design": {"dopant": "B", "codopant": "Ba", "share": 75}, "added_cations_1e14_per_cm2": {"B": 1.81, "Ba": 5.44}, "method": "Learned potentials made this structure. NEP89 quenched the two films, and PET-MAD relaxed them, and then, with every mass set to 25 u, melted the middle of the stack at 5000 K, held it at 3200 K for 4.5 ps, cooled it to 1400 K in 9 ps and then to 100 K, and relaxed it. r²SCAN at 500 eV (PAW, Γ point, dipole correction) then relaxed it for up to 12 steps, towards 0.12 eV/Å. Atoms tagged 0 stayed where the potentials put them, and those tagged 2 moved as one body. The undoped stacks' and crystalline oxides' values were calculated beforehand in the DFT code, with the same PAW files. A threshold shift is the vacuum step of a blank, which is the same stack with a layer of HfO₂, less this stack's.", "check_against_measurements": "This method missed its check: for six elements, differences between mean shifts were 0.32 V off, where 0.25 was allowed and predicting no change gives 0.44. That supports a large change's direction, and not its size. The other quantities are unchecked. No measured shift was compared for B. No measured shift was compared for Ba.", "limits": "There is no silicon channel, gate metal or fixed charge, and the layer was put at the interface by hand. The potentials have no explicit long-range electrostatics. PET-MAD's energies favour large dipoles more than r²SCAN's do, so it probably exaggerates differences between layers. The slab's free faces can set its gap. The melt's height is fixed by an assumed volume for each oxide, which the added thickness mostly repeats.", "note": "This is one small glass. Its step scatters from glass to glass by 0.6 to 1.2 V, depending on the layer, so only the mean of many is a prediction. A state's shares are as the DFT code divides it among the atoms, and another division would give other shares.", "zero_of_the_shifts": "The blank only adds HfO₂ to HfO₂, which should shift nothing, yet its vacuum step lies 0.26 ± 0.05 V from that of the stack with no layer, for an unknown cause. So the zero of these shifts is unsure by about that much, and those from the blank were mostly more negative than the measured ones.", "threshold_shift_of_all_cells_V": {"mean": -1.201, "standard_error": 0.093, "cells": 127, "mean_from_the_stack_with_no_layer": -0.94}, "r2SCAN": {"vacuum_step_hafnia_less_silica_eV": 0.135, "slab_gap_eV": 3.887, "highest_filled_state_shares": {"O": 0.94, "Si": 0.0, "Hf": 0.06, "Ba": 0.0, "B": 0.0}, "lowest_empty_state_shares": {"O": 0.7, "Si": 0.14, "Hf": 0.05, "Ba": 0.11, "B": 0.01}, "threshold_shift_V": -1.225, "largest_force_left_eV_per_angstrom": 0.051, "dopants": {"B": {"effective_coordination_number": 2.92, "oxygen_bond_angstrom": 1.381, "share_of_its_oxygens_on_Si": 0.0, "share_of_its_oxygens_on_Hf": 0.83}, "Ba": {"effective_coordination_number": 5.22, "oxygen_bond_angstrom": 2.721, "share_of_its_oxygens_on_Si": 0.39, "share_of_its_oxygens_on_Hf": 0.61}}, "Si_O_Si_bridges": 45, "oxygens_on_one_Si": 6, "O_O_bonds": 0}, "structure_from_the_learned_potentials": {"cell_angstrom": [10.5, 10.5, 30.0], "elements": "O O O Si O O Si Si O O O O O O Si O O Si Si O O O Si O O Si Si Si Si O O O Si Si O O O O O O O O O Si O Si O O O O O O Si Si Si O Si O Si O Si O O Si O Si Si O O O O O O O Hf Hf O O O Hf O O O Hf O Hf Hf O O O O Hf O Hf O O Hf O Hf O Hf O O Hf O Hf O O O O O O Hf O O O O Hf Hf Hf O O O O O Hf O Hf O O O Hf Hf Hf O O Hf O Hf O O O O O O O O O O Ba Ba Ba O O B B Ba Ba Ba O O", "tags": "01010100010011000111100111110000001010000111001100110011100000001111001121211112211112222111111121111222212212222111221122211112121121122122112111111111111111111", "positions_angstrom": [[1.491, 1.993, 9.006], [2.143, 4.222, 10.415], [9.067, 2.102, 5.5], [5.057, 9.196, 11.504], [9.126, 8.83, 7.658], [3.325, 5.927, 12.134], [10.117, 4.784, 8.382], [3.852, 3.66, 6.669], [1.049, 8.034, 7.725], [5.402, 8.283, 10.209], [8.272, 7.332, 5.658], [5.706, 0.946, 8.227], [7.313, 2.158, 9.942], [0.178, 10.16, 9.254], [5.2, 6.271, 7.284], [8.322, 10.027, 5.463], [3.523, 3.583, 8.23], [0.571, 1.054, 9.955], [2.064, 4.896, 11.887], [3.447, 1.03, 12.929], [8.715, 8.99, 12.274], [2.605, 4.09, 5.757], [10.39, 8.672, 8.661], [1.537, 0.668, 11.231], [8.783, 6.482, 11.819], [8.414, 2.338, 11.162], [7.745, 10.084, 11.63], [10.054, 6.308, 10.85], [1.323, 4.971, 6.132], [8.034, 4.657, 5.854], [4.728, 7.453, 6.278], [4.507, 6.543, 8.731], [7.152, 0.854, 8.978], [3.943, 8.838, 6.574], [2.818, 7.822, 10.483], [4.949, 4.838, 6.58], [9.901, 4.946, 9.95], [9.481, 3.463, 7.678], [6.614, 1.457, 5.782], [8.233, 0.871, 7.76], [0.058, 4.29, 5.392], [7.531, 10.117, 10.002], [4.023, 10.215, 10.819], [4.007, 7.932, 9.383], [1.112, 4.947, 7.76], [1.286, 8.006, 6.112], [9.865, 1.982, 10.48], [3.637, 2.189, 10.48], [4.82, 10.1, 6.147], [6.773, 6.34, 7.545], [8.076, 3.575, 12.055], [10.217, 7.635, 9.915], [9.26, 3.594, 6.061], [5.319, 1.043, 6.637], [2.682, 3.028, 9.473], [1.864, 8.061, 13.129], [3.153, 0.936, 11.377], [9.29, 6.03, 7.743], [9.034, 8.709, 6.034], [0.013, 8.662, 5.384], [8.076, 6.075, 6.661], [2.578, 8.879, 5.724], [1.52, 6.485, 5.635], [8.101, 0.973, 6.137], [4.371, 8.224, 12.593], [2.931, 7.53, 12.121], [8.534, 7.513, 13.123], [0.814, 5.947, 11.799], [3.565, 8.89, 8.153], [4.25, 2.17, 6.241], [6.257, 9.926, 12.277], [8.272, 1.011, 12.18], [6.912, 5.433, 23.91], [7.82, 1.745, 18.978], [4.2, 5.67, 24.009], [5.395, 8.709, 19.674], [7.028, 7.221, 13.554], [6.886, 3.691, 20.607], [1.904, 5.37, 18.328], [4.317, 1.767, 24.049], [8.224, 0.318, 24.051], [0.918, 10.021, 16.485], [6.889, 7.415, 20.095], [3.349, 3.561, 19.039], [2.568, 2.101, 17.782], [6.982, 7.36, 23.223], [1.418, 3.626, 22.44], [5.279, 7.383, 24.442], [10.498, 3.55, 24.029], [8.576, 9.311, 18.883], [3.797, 7.594, 19.97], [8.268, 0.359, 17.699], [5.172, 2.366, 18.27], [8.706, 7.919, 20.289], [8.339, 1.398, 21.644], [2.036, 8.436, 17.935], [9.575, 9.14, 23.844], [1.926, 3.989, 20.52], [4.448, 0.776, 17.241], [5.296, 7.841, 17.848], [9.654, 1.875, 20.068], [8.041, 8.118, 24.616], [8.328, 6.243, 22.078], [9.191, 5.17, 23.603], [5.708, 2.017, 22.616], [0.896, 1.657, 16.764], [2.731, 2.177, 22.967], [4.911, 5.457, 22.194], [1.085, 10.469, 20.544], [2.346, 5.083, 23.446], [2.995, 0.059, 24.208], [8.5, 9.074, 22.134], [6.402, 3.939, 22.461], [1.176, 7.277, 20.656], [3.232, 9.527, 21.836], [4.554, 5.021, 18.456], [10.274, 6.83, 24.089], [4.19, 8.997, 23.679], [2.334, 9.058, 19.936], [3.34, 2.605, 14.105], [4.648, 3.717, 24.524], [5.508, 0.078, 24.169], [8.036, 3.357, 23.508], [9.826, 3.735, 19.645], [9.433, 6.469, 19.154], [5.941, 1.986, 20.045], [9.105, 1.485, 16.068], [9.402, 1.862, 23.386], [7.983, 3.636, 16.236], [0.223, 0.412, 23.996], [6.21, 0.051, 20.511], [3.56, 6.679, 17.934], [6.844, 0.177, 22.543], [0.515, 5.392, 19.766], [3.267, 9.803, 16.367], [2.894, 7.41, 23.905], [1.704, 0.281, 22.476], [1.968, 3.966, 13.175], [1.31, 6.888, 22.697], [5.815, 8.831, 22.276], [0.304, 1.98, 21.862], [0.132, 5.222, 21.98], [0.852, 8.856, 22.812], [4.198, 2.729, 20.587], [3.925, 10.151, 19.041], [9.675, 7.546, 14.225], [6.375, 0.085, 16.964], [4.486, 1.799, 15.531], [4.909, 3.612, 13.446], [6.122, 5.284, 11.933], [0.532, 10.028, 13.825], [7.272, 5.026, 18.427], [3.345, 6.626, 16.007], [10.372, 3.44, 16.547], [2.066, 9.404, 16.915], [9.116, 2.944, 16.297], [5.241, 8.212, 15.257], [0.978, 5.936, 15.202], [6.824, 2.261, 14.398], [10.211, 1.039, 18.383], [1.602, 1.834, 14.948]]}, "structure_after_r2SCAN": {"cell_angstrom": [10.5, 10.5, 30.0], "elements": "O O O Si O O Si Si O O O O O O Si O O Si Si O O O Si O O Si Si Si Si O O O Si Si O O O O O O O O O Si O Si O O O O O O Si Si Si O Si O Si O Si O O Si O Si Si O O O O O O O Hf Hf O O O Hf O O O Hf O Hf Hf O O O O Hf O Hf O O Hf O Hf O Hf O O Hf O Hf O O O O O O Hf O O O O Hf Hf Hf O O O O O Hf O Hf O O O Hf Hf Hf O O Hf O Hf O O O O O O O O O O Ba Ba Ba O O B B Ba Ba Ba O O", "tags": "01010100010011000111100111110000001010000111001100110011100000001111001121211112211112222111111121111222212212222111221122211112121121122122112111111111111111111", "positions_angstrom": [[1.491, 1.993, 9.006], [2.136, 4.271, 10.385], [9.067, 2.102, 5.5], [5.027, 9.223, 11.499], [9.126, 8.83, 7.658], [3.29, 5.993, 12.115], [10.117, 4.784, 8.382], [3.852, 3.66, 6.669], [1.049, 8.034, 7.725], [5.384, 8.269, 10.231], [8.272, 7.332, 5.658], [5.706, 0.946, 8.227], [7.322, 2.171, 9.914], [0.187, 10.163, 9.237], [5.2, 6.271, 7.284], [8.322, 10.027, 5.463], [3.523, 3.583, 8.23], [0.575, 1.052, 9.958], [2.044, 4.948, 11.864], [3.494, 1.015, 12.91], [8.678, 9.022, 12.27], [2.605, 4.09, 5.757], [10.39, 8.672, 8.661], [1.555, 0.667, 11.218], [8.76, 6.516, 11.824], [8.404, 2.361, 11.152], [7.709, 10.112, 11.634], [10.02, 6.327, 10.852], [1.323, 4.971, 6.132], [8.034, 4.657, 5.854], [4.728, 7.453, 6.278], [4.507, 6.543, 8.731], [7.152, 0.854, 8.978], [3.943, 8.838, 6.574], [2.786, 7.85, 10.454], [4.949, 4.838, 6.58], [9.88, 4.963, 9.944], [9.481, 3.463, 7.678], [6.614, 1.457, 5.782], [8.233, 0.871, 7.76], [0.058, 4.29, 5.392], [7.506, 10.122, 10.002], [4.046, 10.252, 10.747], [3.998, 7.932, 9.388], [1.112, 4.947, 7.76], [1.286, 8.006, 6.112], [9.861, 1.963, 10.483], [3.621, 2.226, 10.492], [4.82, 10.1, 6.147], [6.773, 6.34, 7.545], [8.083, 3.622, 12.01], [10.181, 7.65, 9.907], [9.26, 3.594, 6.061], [5.319, 1.043, 6.637], [2.667, 3.048, 9.478], [1.767, 8.131, 13.059], [3.17, 0.944, 11.365], [9.29, 6.03, 7.743], [9.034, 8.709, 6.034], [0.013, 8.662, 5.384], [8.076, 6.075, 6.661], [2.578, 8.879, 5.724], [1.52, 6.485, 5.635], [8.101, 0.973, 6.137], [4.286, 8.304, 12.588], [2.867, 7.585, 12.104], [8.492, 7.551, 13.125], [0.794, 5.984, 11.769], [3.565, 8.89, 8.153], [4.25, 2.17, 6.241], [6.224, 9.948, 12.273], [8.226, 1.044, 12.168], [6.921, 5.794, 23.823], [7.846, 2.043, 18.892], [4.209, 6.031, 23.923], [5.407, 9.011, 19.658], [6.969, 7.275, 13.505], [6.872, 4.035, 20.513], [1.867, 5.692, 18.185], [4.326, 2.128, 23.963], [8.233, 0.679, 23.965], [0.888, 10.198, 16.412], [6.884, 7.71, 20.062], [3.338, 3.833, 18.953], [2.553, 2.374, 17.677], [6.991, 7.721, 23.137], [1.427, 3.987, 22.354], [5.288, 7.744, 24.356], [10.507, 3.911, 23.942], [8.525, 9.607, 18.849], [3.789, 7.912, 19.919], [8.265, 0.638, 17.638], [5.184, 2.659, 18.174], [8.709, 8.193, 20.25], [8.348, 1.754, 21.551], [2.047, 8.699, 17.883], [9.584, 9.501, 23.758], [1.982, 4.369, 20.439], [4.451, 1.035, 17.212], [5.32, 8.131, 17.822], [9.707, 2.13, 19.984], [8.05, 8.479, 24.53], [8.336, 6.604, 21.992], [9.199, 5.53, 23.517], [5.716, 2.377, 22.53], [0.913, 1.844, 16.661], [2.74, 2.537, 22.881], [4.919, 5.818, 22.108], [1.074, 10.834, 20.442], [2.355, 5.443, 23.36], [3.004, 0.42, 24.122], [8.508, 9.434, 22.048], [6.411, 4.299, 22.375], [1.151, 7.621, 20.56], [3.225, 9.866, 21.74], [4.542, 5.302, 18.4], [10.282, 7.19, 24.003], [4.199, 9.357, 23.592], [2.318, 9.376, 19.878], [3.328, 2.664, 14.004], [4.656, 4.078, 24.438], [5.517, 0.438, 24.083], [8.044, 3.718, 23.421], [9.91, 3.987, 19.539], [9.408, 6.747, 19.087], [5.962, 2.318, 19.961], [9.096, 1.739, 15.959], [9.41, 2.222, 23.3], [8.056, 3.935, 16.088], [0.231, 0.773, 23.91], [6.203, 0.386, 20.418], [3.574, 6.978, 17.907], [6.853, 0.538, 22.457], [0.52, 5.702, 19.676], [3.255, 10.071, 16.305], [2.902, 7.771, 23.818], [1.713, 0.641, 22.389], [1.94, 4.011, 13.134], [1.319, 7.248, 22.611], [5.824, 9.192, 22.19], [0.322, 2.336, 21.78], [0.135, 5.569, 21.883], [0.861, 9.217, 22.726], [4.172, 2.97, 20.473], [3.921, 10.442, 18.962], [9.603, 7.606, 14.251], [6.374, 0.382, 16.843], [4.46, 2.064, 15.491], [4.879, 3.652, 13.27], [6.093, 5.35, 11.909], [0.482, 10.119, 13.806], [7.267, 5.336, 18.321], [3.39, 6.929, 15.968], [10.443, 3.65, 16.377], [2.066, 9.635, 16.847], [9.162, 3.194, 16.153], [5.252, 8.478, 15.235], [0.998, 6.086, 15.301], [6.816, 2.42, 14.43], [10.205, 1.288, 18.266], [1.587, 1.889, 14.821]]}, "run_times": ["melt and quench of 2 cells with the learned potential PET-MAD, 64 runs (161 atoms): 2,412 to 5,776 s each on 4 vCPUs (AMD EPYC, Intel Xeon).", "r²SCAN relaxation, 127 runs (161 atoms): 145 to 1,361 s each on 16 vCPUs (AMD EPYC, Intel Xeon).", "HSE06 single point, 4 runs (161 atoms): 415 to 1,049 s each on 16 vCPUs (AMD EPYC, Intel Xeon)."]}